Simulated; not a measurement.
{"formula": "Hf6In2S", "space_group": "Fm-3m", "property": "electric field gradients and quadrupole couplings", "method": {"name": "r²SCAN", "program": "dft", "known_error": "In our tests on 74 crystals, 83 quadrupole couplings of various elements lay typically 10% from the measured ones, and within 25% four times in five, though small ones can be far off."}, "notes": ["The gradients are for atoms at rest. Vzz is the tensor's principal value of largest size. A coupling is the size of eQVzz/h, for the isotope's tabulated quadrupole moment Q (Stone, IAEA, INDC(NDS)-0833, 2021).", "Spin–orbit coupling is left out, which can move the gradients at and beside Hf and In. In our tests it moved some heavy elements' by next to nothing, and Bi's in Bi₂Se₃ by over half.", "The remaining notes are on the crystal's structure and ground state.", "In an intermetallic compound, boride, carbide or silicide of a transition metal, the gap in r²SCAN can be too wide as well as too narrow."], "structure": {"cell": {"a": 9.179}, "sites": [["Hf", "24e", 0.2692, 0, 0], ["In", "8c", 0.25, 0.25, 0.25], ["S", "4a", 0, 0, 0]], "relaxed_in": "r²SCAN", "starting_structure": "a calculated one from the Alexandria database"}, "values": {"sites": {"Hf": {"Vzz_1e21_V_per_m2": -26.3, "asymmetry": 0.0, "Vzz_axis": "along ⟨100⟩ (towards a neighbouring S)", "isotope": "177Hf", "quadrupole_coupling_size_MHz": 2146, "highest_NQR_line_MHz": 460}, "In": {"Vzz_1e21_V_per_m2": 0.0}, "S": {"Vzz_1e21_V_per_m2": 0.0}}}, "ground_state": {"method": "r²SCAN", "program": "dft", "energy_above_hull_meV_per_atom": 55, "magnetic_order": "none"}, "notes_on_the_results": {"notes": ["Among the atoms of Hf, Vzz lies along 3 different directions."]}, "run_times": {"this_property": ["r²SCAN single point with electric field gradients (9 atoms, 6×6×6 k-mesh): 5 s on 4 vCPUs (AMD EPYC)."]}}